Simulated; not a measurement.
{"formula": "BiGaTeO6", "space_group": "P312", "property": "point defect", "of": {"defect": "N on O's site"}, "method": {"name": "DD-RSH-CAM supercell at one k-point, with the atoms held where r²SCAN left them after a search in PBEsol, and corrected for its size", "program": "VASP 6.6.1, with our DFT code for the band gap and the permittivities, and pydefect 0.10.1 for the correction", "known_error": "Four deep acceptors' levels were 0.4 to 1.2 eV deeper than measured."}, "notes": ["Charges from +1 to −1 were calculated, in a supercell of 72 atoms whose images lie 10.0 Å apart. There, at one mean-value k-point, away from Γ, VASP relaxed ten defect structures with PBEsol, and then, with r²SCAN, the best at each charge that the defect held. A relaxation stops, often at its first step in the second functional, once it is predicted to gain under 4 meV more in the first or 8 meV in the second, and that gain is counted. One that runs out of steps may have up to 50 meV left. The size correction (after Kumagai and Oba) uses a static permittivity of 22 to 29 by axis.", "Only the nearest neighbours are listed, so longer bonds may be left out.", "In our tests on nine oxides of Zn, Cd or main-group metals, DD-RSH-CAM's gap was always wider than the measured one, by 0.7 eV on average. So this gap may be too wide, and levels may lie nearer one edge or both than is given.", "The remaining notes are on the crystal's structure and ground state.", "With spin–orbit coupling a gap in r²SCAN is usually too narrow, so it needn't be nearer the real one than the gap without."], "caution": "Some of these results are doubtful; see the notes after them.", "structure": {"cell": {"a": 5.163, "c": 5.01}, "sites": [["Bi", "1a", 0, 0, 0], ["Ga", "1d", "1/3", "2/3", 0.5], ["Te", "1f", "2/3", "1/3", 0.5], ["O", "6l", 0.3741, 0.0073, 0.2854]], "relaxed_in": "r²SCAN", "starting_structure": "a calculated one from the Open Quantum Materials Database"}, "values": {"host_band_gap_eV": 4.43, "stable_charges": [0, -1], "transition_levels": [{"charges": "0/-1", "above_valence_band_eV": 1.87, "below_conduction_band_eV": 2.56}]}, "ground_state": {"method": "r²SCAN", "program": "our DFT code", "energy_above_hull_meV_per_atom": 0, "magnetic_order": "none"}, "notes_on_the_results": {"notes": ["VASP then ran DD-RSH-CAM on two of the defect's structures and on the perfect cell, with the atoms held. Those are the states that were stable in r²SCAN or might become so, and the hybrid hasn't tested any other charge. The valence-band top is the perfect cell's highest level, moved by r²SCAN's step from its k-point to the true top, and the gap of 4.4 eV is DD-RSH-CAM's by our DFT code. These values leave out spin–orbit coupling, which narrows the ground state's gap by 0.53 eV. DD-RSH-CAM's share of exact exchange falls from 100% at short range to 22% at long range, which is the inverse of the crystal's electronic permittivity, and is half way between at 0.3 Å.", "As the Fermi level rises through the gap, the defect's charge goes from 0 to −1. (0/−1) lies 1.87 eV above the valence-band top and 2.56 eV below the conduction-band bottom. No positive state was found to be stable in the gap.", "Counting from the valence-band top, the study from r²SCAN's energies, in HSE06's gap of 3.6 eV, has (0/−1) at 1.14 eV. That puts (0/−1) 2.44 eV below HSE06's conduction-band bottom.", "At a charge of −1, it has 1 Te at 1.93 Å, 1 Ga at 1.95 Å and 1 Bi at 2.22 Å, where O had 1 Te at 1.93 Å, 1 Ga at 1.98 Å and 1 Bi at 2.39 Å. At a charge of 0, with one unpaired electron and 79% of the atoms' spin on one N, it has 1 Ga at 2.01 Å, 1 Te at 2.01 Å and 1 Bi at 2.38 Å, where O had 1 Te at 1.93 Å, 1 Ga at 1.98 Å and 1 Bi at 2.39 Å.", "At a charge of 0, DD-RSH-CAM leaves a force of 0.8 eV/Å, net of any in the perfect cell, on an atom, so that state might gain up to some tenths of an eV by relaxing.", "The remaining notes are on the crystal's structure and ground state.", "Without spin–orbit coupling, a wide gap in r²SCAN of an oxide of Bi is typically within about 10% of the measured edge of absorption."]}, "run_times": {"this_property": ["Our DFT code, r²SCAN DFPT permittivity and Born charges with their ground state (9 atoms, 96 k-points, further k-points of its own for the field's response): 29 s on 4 vCPUs (AMD EPYC).", "Our DFT code, RPA@r²SCAN dielectric matrix at one q-point with its ground state (9 atoms, 2×2×2 k-mesh, 1,038 empty bands, 150 eV screening cutoff): 14 s on 16 vCPUs (AMD EPYC).", "Our DFT code, DD-RSH-CAM single point (9 atoms, 96 k-points): 28 s on 16 vCPUs (AMD EPYC).", "Our DFT code, DD-RSH-CAM's screened stand-in single point with band energies (9 atoms, 96 k-points, bands at 3 k-points): 50 s on 16 vCPUs (AMD EPYC).", "Our DFT code, r²SCAN single point (9 atoms, 96 k-points): 7 s on 4 vCPUs (AMD EPYC).", "Our DFT code, HSE06 single point with band energies (9 atoms, 96 k-points, bands at 3 k-points): 39 s on 16 vCPUs (AMD EPYC).", "Our DFT code, r²SCAN single point with band energies (9 atoms, 6×6×6 k-mesh, bands at 4 k-points): 10 s on 4 vCPUs (AMD EPYC).", "Our DFT code, r²SCAN DFPT Γ-point phonons, permittivity and Born charges with their ground state (9 atoms, 96 k-points, further k-points of its own for the field's response): 17 s on 16 vCPUs (AMD EPYC).", "pydefect, finite-size charge corrections, 10 runs: 2 to 3 s each on 4 vCPUs, summing to 24 s.", "Its runs, timed or not, include those on the perfect crystal, and the semilocal search for the defect's structures."]}}